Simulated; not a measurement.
{"material": "Hf0.5Zr0.5O2 with Ce on 12.5% of the cation sites, stress-free", "series": ["Hf0.5Zr0.5O2 with 4 X on cation sites, in a cell of 32 formula units, stress-free: the element X changes", "Hf0.5Zr0.5O2 with n Ce on cation sites, in a cell of 32 formula units, stress-free: the number n changes", "Fluorite oxides with 4 Ce on cation sites, in a cell of 32 formula units, stress-free: the host changes"], "method": "Plane-wave PAW DFT in our DFT code, with static nuclei, in a neutral periodic cell of 32 formula units, Hf14Zr14Ce4O64. Structures were searched with the learned potential PET-MAD, which also proposed the steps, and relaxed on r²SCAN+rVV10's forces at the k-point (¼, ¼, ¼). Values in r²SCAN, PBEsol and LDA are each relaxed again in that functional, on its own lattice, and HSE06's are single points on the r²SCAN+rVV10 structures. Energies, gaps and charges are taken on four k-points that include Γ, after a search for lower electronic states, which also tries spin in the main method, and in the others if the gap is narrow. A gap is between the last filled and the first empty level there, a defect's included. The smooth cutoff is centred at 570 eV, or 510 eV in HSE06. The cell's edges are free and its angles held, but for the monoclinic phase's own. The polar phase's long axis is a, its polar and spacer layers alternate along b, and its polar axis is c. Space groups are those of the pure oxides. Each phase was tested for a plateau by relaxing its atoms further, towards 0.001 eV/Å, and then its cell if they moved, and any fall of over 0.5 meV per formula unit was kept. The cations are in one fixed quasi-random arrangement. Coordinations are Hoppe's effective ones, with their weighted bond lengths. The search for the tetragonal phase leans against forms in which Hf and Zr lose their eighth bond, and of two searches for a sevenfold phase, one that keeps it whole is preferred to one that half collapses. Two cells' levels are lined up by the mean electrostatic potential at their O atoms. There is no vibrational, surface or interface energy.", "known_errors": ["The checks against measurements give mean differences, for r²SCAN+rVV10 unless another method is named. Our marks were set beforehand. A value's is in brackets, and changes between compositions or stresses have to be within 50% of their size, with 80% going the right way.", "The polar phase's lattice constants, against measured ones of HfO2 with Ce, Y or Zr and of ZrO2: 0.6% off on 16 values (mark 1%). This met our marks.", "The HSE06 gap, against a film of Hf0.5Zr0.5O2: 6% too high on 1 value (mark 10%). This met our marks.", "The tetragonal phase's energy over the monoclinic's at 0 K, against the heats of that change in hot HfO2 and ZrO2: 28% too high on 2 values (mark 30%); the change is 98% off. This missed our marks.", "Whether the dopants with which one lab found a high remanent polarisation (Y, La, Sr, Ba, Nd, Sm and Er) favour polar over monoclinic HfO2, at 6.25%, more than those with a low one (Al, Ga, In, Mg, Co and Ni): 42 of 42 pairs go the right way. This met our marks. The order within either group wasn't tested.", "Which way HfO2's phases move with more Y, Sr, Ba, Mg or Ce, against experiment: 5 of 6 go the right way. This met our marks. The wrong one is Mg's.", "Other dopants weren't checked, nor the effects of vacancies or strain.", "VASP's r²SCAN+rVV10 differs by 6% on 23 energies (of 36 meV per formula unit on average).", "In undoped crystals, on 33 energies (of 47 meV per formula unit on average), the differences from the RPA are 6% for r²SCAN+rVV10, 33% for r²SCAN, 13% for PBEsol, 35% for LDA and 50% for HSE06.", "A doped cell's stress-free phases are searched twice, the second time harder. So a lower form may remain.", "Another quasi-random arrangement of the dopants changed 84 energies between phases by 24% on average, and 28 meV per formula unit at most."], "energy_over_the_polar_phase_meV_per_formula_unit": {"monoclinic (P2₁/c)": {"r²SCAN+rVV10": -10.3, "r²SCAN": -28.4, "PBEsol": -29.5, "LDA": -14.6, "HSE06": -41.8, "methods_agree_on_the_sign": "yes"}, "antipolar orthorhombic (Pbca)": {"r²SCAN+rVV10": -7.0, "r²SCAN": -3.2, "PBEsol": -4.2, "LDA": -5.8, "HSE06": -0.9, "methods_agree_on_the_sign": "too close to tell"}, "tetragonal (P4₂/nmc)": {"r²SCAN+rVV10": 30.6, "r²SCAN": 33.3, "PBEsol": 25.4, "LDA": 5.3, "HSE06": 34.0, "methods_agree_on_the_sign": "yes"}}, "lowest_of_these": {"r²SCAN+rVV10": "monoclinic", "r²SCAN": "monoclinic", "PBEsol": "monoclinic", "LDA": "monoclinic", "HSE06": "monoclinic"}, "r²SCAN+rVV10_over_the_polar_phase_in_two_other_quasi_random_arrangements_searched_once_meV_per_formula_unit": [{"monoclinic": -7.7, "antipolar": -9.5, "tetragonal": 27.6}, {"monoclinic": -11.6, "antipolar": -8.5, "tetragonal": 27.0}], "changes": {"from": "Hf0.5Zr0.5O2, stress-free", "the monoclinic (P2₁/c) phase's energy over the polar phase's, in meV per formula unit": {"r²SCAN+rVV10": 28.6, "r²SCAN": 27.3, "PBEsol": 26.9, "LDA": 29.6, "HSE06": 23.8, "methods_agree_on_the_sign": "yes"}, "the antipolar orthorhombic (Pbca) phase's energy over the polar phase's, in meV per formula unit": {"r²SCAN+rVV10": 9.8, "r²SCAN": 9.8, "PBEsol": 9.8, "LDA": 10.1, "HSE06": 9.6, "methods_agree_on_the_sign": "yes"}, "the tetragonal (P4₂/nmc) phase's energy over the polar phase's, in meV per formula unit": {"r²SCAN+rVV10": -23.3, "r²SCAN": -23.1, "PBEsol": -25.1, "LDA": -33.9, "HSE06": -20.2, "methods_agree_on_the_sign": "yes"}, "the polar phase's gap, in eV": {"r²SCAN+rVV10": -2.28, "r²SCAN": -2.32, "PBEsol": -2.01, "LDA": -1.97, "HSE06": -1.85, "methods_agree_on_the_sign": "yes"}, "the polar phase's last filled and first empty levels, in eV": {"HSE06": [0.02, -1.82]}}, "phases": {"polar orthorhombic (Pca2₁)": {"search": "PET-MAD relaxed 51 starts, of which 51 kept this phase, and r²SCAN+rVV10 refined 2.", "r²SCAN+rVV10": {"a_b_c_A": [5.289, 5.093, 5.123], "volume_per_cation_site_A3": 34.5, "by_element": {"Ce": {"coordination": 6.7, "bond_A": 2.269, "bader_charge_e": 2.41}, "Hf": {"coordination": 6.8, "bond_A": 2.137, "bader_charge_e": 2.73}, "Zr": {"coordination": 6.7, "bond_A": 2.149, "bader_charge_e": 2.69}, "O": {"coordination": 3.4, "bond_A": 2.153, "bader_charge_e": -1.34}}, "mean_anion_shifts_from_fluorite_A": {"tetragonal_along_a": 0.343, "polar_along_c": 0.267, "antipolar_along_c": 0.269}, "rms_shift_from_the_pure_phase_A": 0.1}, "r²SCAN": {"a_b_c_A": [5.305, 5.105, 5.137]}, "PBEsol": {"a_b_c_A": [5.277, 5.087, 5.116]}, "LDA": {"a_b_c_A": [5.23, 5.05, 5.076]}, "gap_eV": {"r²SCAN+rVV10": 2.3, "r²SCAN": 2.26, "PBEsol": 2.02, "LDA": 2.08, "HSE06": 3.87}}, "monoclinic (P2₁/c)": {"search": "PET-MAD relaxed 51 starts, of which 51 kept this phase, and r²SCAN+rVV10 refined 2.", "r²SCAN+rVV10": {"a_b_c_A": [5.331, 5.174, 5.244], "angles_deg": [90.0, 90.0, 99.0], "volume_per_cation_site_A3": 35.71, "by_element": {"Ce": {"coordination": 6.7, "bond_A": 2.254, "bader_charge_e": 2.41}, "Hf": {"coordination": 6.7, "bond_A": 2.133, "bader_charge_e": 2.72}, "Zr": {"coordination": 6.7, "bond_A": 2.146, "bader_charge_e": 2.68}, "O": {"coordination": 3.4, "bond_A": 2.151, "bader_charge_e": -1.33}}}, "r²SCAN": {"a_b_c_A": [5.382, 5.201, 5.227], "angles_deg": [90.0, 90.0, 99.2]}, "PBEsol": {"a_b_c_A": [5.343, 5.178, 5.222], "angles_deg": [90.0, 90.0, 99.4]}, "LDA": {"a_b_c_A": [5.279, 5.132, 5.196], "angles_deg": [90.0, 90.0, 99.3]}, "gap_eV": {"r²SCAN+rVV10": 2.4, "r²SCAN": 2.35, "PBEsol": 2.12, "LDA": 2.18, "HSE06": 3.96}, "last_filled_and_first_empty_levels'_shifts_from_the_polar_phase_eV": {"HSE06": [-0.01, 0.07]}}, "antipolar orthorhombic (Pbca)": {"search": "PET-MAD relaxed 51 starts, of which 51 kept this phase, and r²SCAN+rVV10 refined 2.", "r²SCAN+rVV10": {"a_b_c_A": [5.276, 5.072, 5.12], "volume_per_cation_site_A3": 34.25, "by_element": {"Ce": {"coordination": 6.8, "bond_A": 2.267, "bader_charge_e": 2.41}, "Hf": {"coordination": 6.9, "bond_A": 2.14, "bader_charge_e": 2.73}, "Zr": {"coordination": 6.8, "bond_A": 2.153, "bader_charge_e": 2.69}, "O": {"coordination": 3.4, "bond_A": 2.156, "bader_charge_e": -1.34}}}, "r²SCAN": {"a_b_c_A": [5.286, 5.086, 5.135]}, "PBEsol": {"a_b_c_A": [5.266, 5.067, 5.113]}, "LDA": {"a_b_c_A": [5.226, 5.029, 5.072]}, "gap_eV": {"r²SCAN+rVV10": 2.42, "r²SCAN": 2.37, "PBEsol": 2.13, "LDA": 2.19, "HSE06": 3.99}, "last_filled_and_first_empty_levels'_shifts_from_the_polar_phase_eV": {"HSE06": [-0.11, 0.01]}}, "tetragonal (P4₂/nmc)": {"search": "PET-MAD relaxed 51 starts, of which 51 kept this phase, and r²SCAN+rVV10 refined 4.", "r²SCAN+rVV10": {"a_b_c_A": [5.22, 5.109, 5.113], "volume_per_cation_site_A3": 34.09, "by_element": {"Ce": {"coordination": 7.5, "bond_A": 2.294, "bader_charge_e": 2.41}, "Hf": {"coordination": 6.6, "bond_A": 2.143, "bader_charge_e": 2.74}, "Zr": {"coordination": 6.8, "bond_A": 2.165, "bader_charge_e": 2.7}, "O": {"coordination": 3.4, "bond_A": 2.169, "bader_charge_e": -1.34}}, "rms_shift_from_the_pure_phase_A": 0.08, "share_of_Hf_and_Zr_with_eight_bonds_of_those_that_vacancies_allow": 1}, "r²SCAN": {"a_b_c_A": [5.248, 5.138, 5.135]}, "PBEsol": {"a_b_c_A": [5.197, 5.1, 5.105]}, "LDA": {"a_b_c_A": [5.069, 5.065, 5.126]}, "gap_eV": {"r²SCAN+rVV10": 2.6, "r²SCAN": 2.43, "PBEsol": 2.3, "LDA": 2.35, "HSE06": 4.11}, "last_filled_and_first_empty_levels'_shifts_from_the_polar_phase_eV": {"HSE06": [-0.16, 0.07]}}, "non-polar orthorhombic (Pbcn)": {"search": "PET-MAD relaxed 51 starts, of which 51 kept this phase, and r²SCAN+rVV10 refined 2.", "not_found": "In r²SCAN+rVV10 it relaxed to a structure nearer to the tetragonal phase. It ended 0.08 Å rms from the pure tetragonal phase, with 0 atoms over 0.7 Å from its sites, and 5% of the way to the polar phase. That end lies at +30.6 meV per formula unit from the polar phase."}}, "r²SCAN+rVV10_structure_of_the_polar_phase": {"cell_A": [[10.577, 0.0, 0.0], [0.0, 10.186, 0.0], [0.0, 0.0, 10.246]], "fractional_positions": {"Ce": "0.0101 0.0007 0.0049; 0.2407 0.5009 0.2549; 0.5101 0.5018 0.5059; 0.4917 0.7525 0.7578", "Hf": "0.0145 0.0095 0.4984; 0.9831 0.2432 0.7495; 0.0140 0.5102 0.5038; 0.9832 0.7377 0.2519; 0.2642 0.2381 0.4997; 0.2640 0.7482 0.5020; 0.4837 0.2374 0.2422; 0.4844 0.2386 0.7511; 0.5157 0.5039 0.0014; 0.4866 0.7453 0.2506; 0.7353 0.0136 0.7453; 0.7658 0.2446 0.0008; 0.7686 0.2415 0.4983; 0.7646 0.7369 0.9990", "Zr": "0.9832 0.2444 0.2524; 0.0148 0.5091 0.9967; 0.9839 0.7421 0.7456; 0.2363 0.0072 0.2523; 0.2306 0.0124 0.7462; 0.2647 0.2389 0.9932; 0.2333 0.5101 0.7491; 0.2644 0.7392 0.0040; 0.5187 0.0105 0.9997; 0.5161 0.0140 0.4942; 0.7352 0.0090 0.2497; 0.7337 0.5098 0.2488; 0.7389 0.5046 0.7527; 0.7659 0.7441 0.4981", "O": "0.1373 0.1437 0.1278; 0.1156 0.1460 0.3765; 0.1310 0.1477 0.6233; 0.1185 0.1497 0.8697; 0.0631 0.4058 0.1736; 0.1751 0.4071 0.4437; 0.0653 0.4120 0.6840; 0.1832 0.4097 0.9297; 0.1264 0.6498 0.1235; 0.1118 0.6476 0.3807; 0.1327 0.6468 0.6247; 0.1149 0.6426 0.8731; 0.0714 0.9061 0.1949; 0.1832 0.9158 0.4366; 0.0627 0.9130 0.6777; 0.1849 0.9036 0.9215; 0.3856 0.1011 0.1219; 0.3667 0.1085 0.3720; 0.3832 0.1126 0.6204; 0.3673 0.1046 0.8700; 0.3226 0.3321 0.1638; 0.4145 0.3437 0.4043; 0.3248 0.3473 0.6685; 0.4331 0.3391 0.9244; 0.3928 0.6124 0.1237; 0.3657 0.6240 0.3764; 0.3727 0.6128 0.6281; 0.3643 0.6029 0.8811; 0.3164 0.8391 0.1849; 0.4339 0.8474 0.4289; 0.3142 0.8512 0.6729; 0.4279 0.8443 0.9441; 0.6342 0.1445 0.1223; 0.6157 0.1481 0.3714; 0.6356 0.1530 0.6228; 0.6162 0.1431 0.8732; 0.5647 0.4088 0.1783; 0.6839 0.4042 0.4242; 0.5721 0.4064 0.6946; 0.6834 0.4075 0.9349; 0.6353 0.6448 0.1267; 0.6207 0.6521 0.3730; 0.6438 0.6400 0.6274; 0.6210 0.6351 0.8833; 0.5710 0.9102 0.1783; 0.6842 0.9133 0.4265; 0.5697 0.9260 0.6715; 0.6777 0.9006 0.9166; 0.8784 0.1154 0.1305; 0.8664 0.1071 0.3771; 0.8844 0.1075 0.6241; 0.8587 0.1135 0.8709; 0.8161 0.3447 0.1769; 0.9314 0.3440 0.4284; 0.8203 0.3421 0.6736; 0.9315 0.3411 0.9259; 0.8822 0.6080 0.1246; 0.8668 0.6068 0.3750; 0.8858 0.6082 0.6248; 0.8661 0.6030 0.8756; 0.8243 0.8485 0.1675; 0.9316 0.8435 0.4262; 0.8153 0.8447 0.6755; 0.9261 0.8309 0.9205"}}, "notes_on_the_results": {"doubts": ["Of the Hf and Zr that could have eight bonds in the tetragonal cell, fewer keep them in r²SCAN (61%) than in r²SCAN+rVV10 (100%). So that cell has distorted there, and part of the difference between the functionals is one of structure."]}, "run_times": ["one phase's search with PET-MAD, and its r²SCAN+rVV10 relaxations in our DFT code, 15 runs (96 atoms): 194 to 645 s each on 4 vCPUs (AMD EPYC).", "one phase's search with PET-MAD, and its r²SCAN+rVV10 relaxations in our DFT code, 5 runs (96 atoms): 190 to 460 s each on 8 vCPUs (AMD EPYC, Intel Xeon).", "tighter r²SCAN+rVV10 relaxations of the phases in our DFT code, 12 runs (96 atoms): 52 to 181 s each on 8 vCPUs (AMD EPYC, Intel Xeon).", "r²SCAN+rVV10 single points in our DFT code, with a search for lower electronic states and Bader charges (96 atoms): 1,304 s on 8 vCPUs (AMD EPYC).", "the phases, bands and saddle relaxed again in r²SCAN, in our DFT code, with steps from PET-MAD (96 atoms): 2,707 s on 4 vCPUs (AMD EPYC).", "tighter r²SCAN relaxations of the phases in our DFT code (96 atoms): 189 s on 8 vCPUs (AMD EPYC).", "r²SCAN single points in our DFT code, with a search for lower electronic states (96 atoms): 580 s on 8 vCPUs (AMD EPYC).", "the phases, bands and saddle relaxed again in PBEsol, in our DFT code, with steps from PET-MAD (96 atoms): 1,975 s on 4 vCPUs (AMD EPYC).", "tighter PBEsol relaxations of the phases in our DFT code (96 atoms): 235 s on 8 vCPUs (AMD EPYC).", "PBEsol single points in our DFT code, with a search for lower electronic states (96 atoms): 350 s on 8 vCPUs (AMD EPYC).", "the phases, bands and saddle relaxed again in LDA, in our DFT code, with steps from PET-MAD (96 atoms): 3,248 s on 4 vCPUs (AMD EPYC).", "tighter LDA relaxations of the phases in our DFT code (96 atoms): 212 s on 8 vCPUs (AMD EPYC).", "LDA single points in our DFT code, with a search for lower electronic states (96 atoms): 237 s on 16 vCPUs (AMD EPYC).", "HSE06 single points in our DFT code, with a search for lower electronic states (96 atoms): 103 s on one H200.", "r²SCAN+rVV10 single points in our DFT code, with a search for lower electronic states, 2 runs (96 atoms): 195 to 196 s each on 8 vCPUs (AMD EPYC).", "r²SCAN+rVV10 single points in our DFT code, with a search for lower electronic states (96 atoms): 370 s on 16 vCPUs (Intel Xeon).", "HSE06 single points in our DFT code, with a search for lower electronic states (96 atoms): 129 s on one H100."]}